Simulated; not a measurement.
{"formula": "PuCl3", "space_group": "R-3", "property": "electric field gradients and quadrupole couplings", "method": {"name": "r²SCAN+rVV10", "program": "dft", "known_error": "In our tests on 74 crystals, none a known magnet or with a U, 83 quadrupole couplings lay typically 10% from the measured ones, but small ones can be far off, and in four salts with nearly degenerate d orbitals Fe's Mössbauer splittings were mostly 1.6 to 3 times too large."}, "notes": ["The gradients are for atoms at rest. Vzz is the tensor's principal value of largest size. A coupling is the size of eQVzz/h, for the isotope's tabulated quadrupole moment Q (Stone, IAEA, INDC(NDS)-0833, 2021).", "Spin–orbit coupling is left out, which can move the gradients at and beside Pu. In our tests it moved some heavy elements' by next to nothing, and Bi's in Bi₂Se₃ by over half.", "The remaining notes are on the crystal's structure and ground state.", "A partly filled 5f shell has several states in r²SCAN, and a calculation can end in one that is up to 0.1 eV per atom above the lowest, with another gap and another ranking of the magnetic orders.", "r²SCAN puts the filled 5f levels of plutonium too high and the empty ones too low, so the real gap may be much wider than r²SCAN's, as it was by 1.5 to 2 eV in our tests of three dioxides.", "With spin–orbit coupling a gap in r²SCAN+rVV10 is usually too narrow, so it needn't be nearer the real one than the gap without.", "r²SCAN+rVV10 can choose the wrong magnetic order, or give one to a crystal that really has none."], "caution": "The crystal's structure or ground state is in some doubt; see the notes after the results.", "structure": {"cell": {"a": 7.135, "c": 17.436}, "sites": [["Pu", "6c", 0, 0, 0.1674], ["Cl", "18f", 0.0009, 0.3553, 0.5833]], "relaxed_in": "r²SCAN+rVV10", "starting_structure": "a calculated one from the Alexandria database"}, "values": {"sites": {"Pu": {"Vzz_1e21_V_per_m2": null}, "Cl": {"Vzz_1e21_V_per_m2": -3.91, "asymmetry": 0.54, "isotope": "35Cl", "quadrupole_coupling_size_MHz": 7.73, "highest_NQR_line_MHz": 4.05}}}, "ground_state": {"method": "r²SCAN+rVV10", "program": "dft", "energy_above_hull_meV_per_atom": 104, "magnetic_order": "antiferromagnetic"}, "notes_on_the_results": {"notes": ["In 10²¹ V/m², Vzz comes out as +17.6 (asymmetry 0.29) at Pu. That isn't given as a value, since the f shell may be partly filled, and this calculation can't be relied on for which of its orbitals are filled.", "By Löwdin's projections, Cl's p orbital along the axis of Vzz holds 1.83 electrons, and the two across it 1.76 each on average. These counts move charge from anions to cations, so they compare only between sites with like neighbours, and to about 0.03 electron. In our tests an imbalance of under 0.2 electron followed the gradient poorly.", "The gradients are those of the magnetic state, whose order, uneven filling of the orbitals or slight distortion can give a site a gradient or an asymmetry that the structure's symmetry forbids. Where it makes a site's atoms differ, the largest is given. Vzz runs from −3.91 to −3.49 at Cl. An NQR line leaves out the hyperfine field of that order, which would split it.", "The remaining notes are on the crystal's structure and ground state.", "The crystal lies 104 meV per atom above another structure of this formula, a measured one (COD 1536863) in space group P6_3/m.", "The ground state's moments on plutonium are the spins alone, without the orbital moments that spin–orbit coupling brings. The real moments on plutonium, and their order, may be quite different, or they may vanish.", "In its magnetic order, a distortion strains the crystal by up to 0.7% and shifts atoms by up to 0.08 Å, which is averaged out in the structure that is given."]}, "run_times": {"this_property": ["r²SCAN+rVV10 single point with electric field gradients (16 atoms, 108 k-points, spin-polarised): 2.8 min on 16 vCPUs (Intel Xeon).", "r²SCAN+rVV10 single point (16 atoms, 108 k-points, spin-polarised): 2.8 min on 16 vCPUs (Intel Xeon).", "Together these used 89 vCPU-minutes."]}}